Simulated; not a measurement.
{"material": "amorphous SiO₂/largely crystalline HfO₂ with an oxide layer of 50% Ge and 50% Lu", "family": "dipole layers between amorphous silica and largely crystalline hafnia", "design": {"dopant": "Ge", "codopant": "Lu", "share": 50}, "added_cations_1e14_per_cm2": {"Ge": 3.63, "Lu": 3.63}, "method": "Learned potentials made this structure. NEP89 quenched the two films, and PET-MAD relaxed them, and then, with every mass set to 25 u, melted the middle of the stack at 5000 K, held it at 3200 K for 4.5 ps, cooled it to 1400 K in 9 ps and then to 100 K, and relaxed it. r²SCAN at 500 eV (PAW, Γ point, dipole correction) then relaxed it for up to 12 steps, towards 0.12 eV/Å. Atoms tagged 0 stayed where the potentials put them, and those tagged 2 moved as one body. The undoped stacks' and crystalline oxides' values were calculated beforehand in the DFT code, with the same PAW files. A threshold shift is the vacuum step of a blank, which is the same stack with a layer of HfO₂, less this stack's.", "check_against_measurements": "This method missed its check: for six elements, differences between mean shifts were 0.32 V off, where 0.25 was allowed and predicting no change gives 0.44. That supports a large change's direction, and not its size. The other quantities are unchecked. No measured shift was compared for Ge. No measured shift was compared for Lu.", "limits": "There is no silicon channel, gate metal or fixed charge, and the layer was put at the interface by hand. The potentials have no explicit long-range electrostatics. PET-MAD's energies favour large dipoles more than r²SCAN's do, so it probably exaggerates differences between layers. The slab's free faces can set its gap. The melt's height is fixed by an assumed volume for each oxide, which the added thickness mostly repeats.", "note": "This is one small glass. Its step scatters from glass to glass by 0.6 to 1.2 V, depending on the layer, so only the mean of many is a prediction. A state's shares are as the DFT code divides it among the atoms, and another division would give other shares.", "zero_of_the_shifts": "The blank only adds HfO₂ to HfO₂, which should shift nothing, yet its vacuum step lies 0.26 ± 0.05 V from that of the stack with no layer, for an unknown cause. So the zero of these shifts is unsure by about that much, and those from the blank were mostly more negative than the measured ones. This layer's mean shift is negative from the blank and positive from the stack with no layer, so the calculation doesn't show which way it moves a threshold.", "threshold_shift_of_all_cells_V": {"mean": -0.124, "standard_error": 0.075, "cells": 124, "mean_from_the_stack_with_no_layer": 0.142}, "r2SCAN": {"vacuum_step_hafnia_less_silica_eV": -2.05, "slab_gap_eV": 3.653, "highest_filled_state_shares": {"O": 0.93, "Si": 0.04, "Hf": 0.0, "Ge": 0.0, "Lu": 0.04}, "lowest_empty_state_shares": {"O": 0.42, "Si": 0.0, "Hf": 0.57, "Ge": 0.01, "Lu": 0.0}, "threshold_shift_V": 0.685, "largest_force_left_eV_per_angstrom": 0.118, "dopants": {"Ge": {"effective_coordination_number": 4.14, "oxygen_bond_angstrom": 1.772, "share_of_its_oxygens_on_Si": 0.25, "share_of_its_oxygens_on_Hf": 0.62}, "Lu": {"effective_coordination_number": 5.25, "oxygen_bond_angstrom": 2.207, "share_of_its_oxygens_on_Si": 0.38, "share_of_its_oxygens_on_Hf": 0.67}}, "Si_O_Si_bridges": 41, "oxygens_on_one_Si": 14, "O_O_bonds": 0}, "structure_from_the_learned_potentials": {"cell_angstrom": [10.5, 10.5, 29.0], "elements": "O O O O O Si Si O Si Si Si Si O O O O O O Si O O O Si O Si Si O Si Si O O O O O O Si O O O O Si O O O O Si Si Si O O O Si Si Si O O O O O O O Si O O O Si O O Si Si O O Hf O O O Hf Hf O O O O Hf O O Hf O O Hf O Hf O O O Hf O O O O O Hf Hf O O O O O O O Hf O O O O O O O Hf Hf Hf Hf O O O O O Hf O O Hf Hf O O Hf Hf O O Hf Hf O Hf Hf O O O O Ge Lu O O Lu O O O Lu O O Ge O Ge O Ge O O Lu O", "tags": "0001110111010010110000111011001110100011000101001010110000100111100011111221121121211121112222111222211222222112111211222111222222121121121112211111111111111111111111", "positions_angstrom": [[0.65, 7.372, 8.626], [7.923, 1.244, 8.855], [8.606, 9.774, 5.842], [3.158, 3.354, 13.282], [3.485, 9.748, 10.026], [7.362, 7.297, 9.98], [7.054, 9.508, 6.285], [10.288, 6.788, 14.959], [8.225, 2.799, 9.182], [1.056, 5.751, 14.965], [3.577, 5.791, 7.217], [4.516, 8.548, 10.536], [9.646, 9.429, 8.15], [1.666, 3.479, 5.29], [8.865, 8.011, 10.109], [0.365, 2.667, 7.388], [9.641, 3.036, 9.924], [1.434, 6.085, 10.834], [6.63, 6.561, 7.02], [2.725, 1.775, 6.912], [2.504, 6.864, 6.618], [7.392, 6.573, 8.465], [4.327, 4.055, 12.363], [1.995, 0.849, 11.575], [8.218, 1.928, 13.187], [6.426, 0.661, 8.592], [5.716, 0.798, 10.037], [10.099, 3.237, 11.445], [10.016, 9.482, 6.582], [9.395, 3.806, 5.518], [9.638, 2.004, 12.363], [7.248, 6.29, 11.208], [6.071, 8.379, 10.038], [0.58, 0.2, 6.399], [7.105, 1.25, 12.211], [1.262, 1.297, 7.402], [8.175, 3.65, 7.83], [7.003, 2.709, 5.591], [7.077, 3.132, 10.305], [3.735, 7.257, 10.048], [0.353, 3.848, 6.242], [1.536, 0.612, 8.83], [5.041, 6.431, 7.309], [4.94, 2.711, 11.666], [3.737, 4.37, 6.471], [4.943, 3.623, 17.096], [5.783, 1.675, 5.9], [3.136, 2.977, 5.906], [1.192, 3.548, 11.597], [4.432, 2.27, 5.173], [1.212, 6.725, 18.373], [7.929, 3.869, 6.244], [2.926, 5.906, 10.18], [1.984, 10.382, 10.228], [6.676, 9.743, 7.858], [6.801, 7.912, 6.115], [5.627, 1.62, 7.535], [6.175, 0.134, 5.459], [3.344, 3.546, 16.709], [0.434, 5.36, 6.858], [0.163, 8.031, 6.165], [10.219, 8.51, 9.367], [0.753, 9.288, 10.386], [9.759, 4.8, 12.032], [4.469, 8.539, 12.136], [0.928, 6.899, 7.071], [2.892, 5.455, 8.649], [7.207, 5.324, 6.133], [6.203, 1.964, 11.072], [0.911, 5.137, 12.016], [3.65, 4.85, 11.132], [2.192, 6.34, 15.952], [6.582, 0.555, 18.482], [1.471, 10.422, 21.814], [10.215, 8.028, 23.824], [0.778, 9.338, 16.791], [4.358, 9.35, 13.842], [3.218, 1.339, 22.297], [9.972, 6.71, 20.163], [7.067, 9.447, 19.551], [6.719, 10.469, 23.769], [8.852, 9.03, 15.57], [10.216, 6.588, 22.3], [1.476, 5.711, 13.399], [4.75, 10.032, 19.061], [8.671, 2.674, 19.75], [4.966, 7.702, 22.01], [5.775, 4.403, 16.023], [1.481, 2.886, 19.772], [3.026, 4.152, 19.903], [4.967, 9.175, 23.399], [8.478, 5.174, 21.814], [3.217, 10.47, 23.77], [8.464, 7.7, 22.012], [2.656, 8.445, 16.324], [9.042, 6.806, 17.536], [3.374, 10.275, 16.915], [6.713, 8.028, 23.827], [4.967, 2.453, 22.007], [6.719, 5.218, 23.769], [4.967, 3.925, 23.398], [0.066, 0.202, 18.24], [8.449, 4.133, 18.476], [10.22, 5.219, 23.774], [3.217, 5.22, 23.772], [3.218, 8.03, 23.825], [8.478, 10.422, 21.814], [1.47, 5.172, 21.815], [10.219, 10.468, 23.772], [8.176, 7.846, 19.247], [6.745, 0.221, 16.574], [8.468, 2.451, 22.012], [3.402, 1.621, 20.061], [5.014, 4.652, 18.446], [1.897, 9.783, 19.178], [1.467, 7.7, 22.014], [10.295, 3.92, 20.202], [10.078, 5.281, 18.661], [3.216, 6.59, 22.299], [6.715, 6.589, 22.3], [1.468, 9.175, 23.4], [6.673, 2.067, 20.124], [6.596, 7.667, 17.825], [3.219, 7.267, 20.158], [4.972, 10.426, 21.814], [10.219, 2.778, 23.821], [8.468, 9.174, 23.399], [6.716, 2.779, 23.823], [1.47, 2.451, 22.01], [1.47, 3.924, 23.399], [1.234, 8.011, 19.836], [3.22, 2.778, 23.824], [2.236, 9.222, 14.522], [4.812, 3.243, 19.932], [6.716, 1.341, 22.298], [8.563, 1.11, 18.456], [5.331, 4.986, 13.158], [8.471, 3.924, 23.399], [5.116, 7.989, 19.349], [6.649, 6.857, 20.202], [1.48, 2.685, 16.201], [10.219, 1.337, 22.298], [4.968, 5.175, 21.813], [4.385, 7.937, 15.278], [8.596, 0.767, 14.326], [5.216, 2.246, 18.009], [2.692, 1.671, 13.019], [7.35, 5.349, 13.058], [9.911, 9.053, 19.225], [10.489, 1.329, 16.474], [5.687, 6.577, 16.233], [0.616, 4.259, 15.409], [1.558, 1.575, 14.42], [1.837, 1.583, 18.142], [2.885, 5.478, 18.072], [10.432, 1.434, 20.075], [1.065, 4.021, 18.018], [8.867, 7.256, 15.832], [6.354, 9.448, 14.094], [3.211, 0.336, 18.577], [7.504, 6.585, 14.989], [7.482, 10.131, 15.141], [7.81, 3.379, 13.633], [4.031, 7.31, 17.732], [0.344, 10.311, 14.962], [4.058, 0.757, 13.526]]}, "structure_after_r2SCAN": {"cell_angstrom": [10.5, 10.5, 29.0], "elements": "O O O O O Si Si O Si Si Si Si O O O O O O Si O O O Si O Si Si O Si Si O O O O O O Si O O O O Si O O O O Si Si Si O O O Si Si Si O O O O O O O Si O O O Si O O Si Si O O Hf O O O Hf Hf O O O O Hf O O Hf O O Hf O Hf O O O Hf O O O O O Hf Hf O O O O O O O Hf O O O O O O O Hf Hf Hf Hf O O O O O Hf O O Hf Hf O O Hf Hf O O Hf Hf O Hf Hf O O O O Ge Lu O O Lu O O O Lu O O Ge O Ge O Ge O O Lu O", "tags": "0001110111010010110000111011001110100011000101001010110000100111100011111221121121211121112222111222211222222112111211222111222222121121121112211111111111111111111111", "positions_angstrom": [[0.65, 7.372, 8.626], [7.923, 1.244, 8.855], [8.606, 9.774, 5.842], [3.126, 3.267, 13.276], [3.478, 9.721, 9.975], [7.362, 7.298, 9.97], [7.054, 9.508, 6.285], [10.172, 6.568, 14.868], [8.211, 2.798, 9.176], [0.947, 5.536, 14.904], [3.577, 5.791, 7.217], [4.504, 8.527, 10.494], [9.646, 9.429, 8.15], [1.666, 3.479, 5.29], [8.863, 8.008, 10.114], [0.365, 2.667, 7.388], [9.628, 2.994, 9.917], [1.439, 6.069, 10.822], [6.63, 6.561, 7.02], [2.725, 1.775, 6.912], [2.504, 6.864, 6.618], [7.392, 6.573, 8.465], [4.298, 4.005, 12.385], [2.018, 0.808, 11.562], [8.221, 1.825, 13.162], [6.426, 0.661, 8.592], [5.692, 0.799, 10.019], [10.104, 3.166, 11.429], [10.016, 9.482, 6.582], [9.395, 3.806, 5.518], [9.653, 1.934, 12.356], [7.244, 6.268, 11.176], [6.079, 8.385, 10.062], [0.58, 0.2, 6.399], [7.111, 1.207, 12.153], [1.262, 1.297, 7.402], [8.175, 3.65, 7.83], [7.003, 2.709, 5.591], [7.058, 3.136, 10.298], [3.762, 7.222, 9.988], [0.353, 3.848, 6.242], [1.536, 0.612, 8.83], [5.041, 6.431, 7.309], [4.929, 2.682, 11.673], [3.737, 4.37, 6.471], [4.75, 3.317, 17.055], [5.783, 1.675, 5.9], [3.136, 2.977, 5.906], [1.193, 3.501, 11.519], [4.432, 2.27, 5.173], [0.971, 6.354, 18.317], [7.929, 3.869, 6.244], [2.94, 5.891, 10.178], [1.986, 10.36, 10.206], [6.676, 9.743, 7.858], [6.801, 7.912, 6.115], [5.627, 1.62, 7.535], [6.175, 0.134, 5.459], [3.148, 3.288, 16.674], [0.434, 5.36, 6.858], [0.163, 8.031, 6.165], [10.214, 8.505, 9.362], [0.744, 9.283, 10.388], [9.748, 4.729, 12.011], [4.346, 8.479, 12.084], [0.928, 6.899, 7.071], [2.892, 5.455, 8.649], [7.207, 5.324, 6.133], [6.19, 1.952, 11.054], [0.903, 5.076, 11.958], [3.648, 4.854, 11.172], [2.073, 6.105, 15.912], [6.374, 0.206, 18.355], [1.24, 10.008, 21.718], [9.985, 7.613, 23.728], [0.662, 9.052, 16.648], [4.31, 9.233, 13.805], [2.988, 0.925, 22.201], [9.731, 6.351, 20.079], [6.853, 9.098, 19.434], [6.489, 10.055, 23.672], [8.76, 8.82, 15.47], [9.986, 6.173, 22.204], [1.459, 5.58, 13.37], [4.548, 9.684, 18.978], [8.45, 2.307, 19.648], [4.736, 7.288, 21.914], [5.608, 4.089, 15.999], [1.259, 2.539, 19.694], [2.814, 3.774, 19.837], [4.737, 8.761, 23.303], [8.248, 4.759, 21.718], [2.987, 10.055, 23.674], [8.234, 7.285, 21.916], [2.563, 8.2, 16.193], [8.87, 6.499, 17.432], [3.255, 10.023, 16.811], [6.483, 7.614, 23.731], [4.737, 2.039, 21.911], [6.488, 4.804, 23.673], [4.737, 3.51, 23.301], [-0.119, -0.137, 18.106], [8.221, 3.771, 18.386], [9.99, 4.804, 23.678], [2.987, 4.806, 23.676], [2.988, 7.615, 23.728], [8.248, 10.008, 21.718], [1.239, 4.758, 21.719], [9.989, 10.053, 23.676], [7.968, 7.5, 19.153], [6.586, -0.119, 16.448], [8.238, 2.036, 21.916], [3.185, 1.249, 19.988], [4.82, 4.314, 18.425], [1.718, 9.407, 19.052], [1.236, 7.286, 21.917], [10.064, 3.564, 20.112], [9.845, 4.921, 18.574], [2.986, 6.176, 22.203], [6.485, 6.175, 22.204], [1.238, 8.76, 23.303], [6.455, 1.686, 20.034], [6.408, 7.311, 17.742], [3.0, 6.858, 20.045], [4.742, 10.012, 21.718], [9.989, 2.364, 23.725], [8.238, 8.759, 23.303], [6.486, 2.365, 23.727], [1.24, 2.036, 21.914], [1.24, 3.51, 23.303], [1.007, 7.66, 19.74], [2.99, 2.364, 23.728], [2.175, 9.028, 14.405], [4.598, 2.887, 19.867], [6.486, 0.926, 22.202], [8.358, 0.756, 18.35], [5.32, 4.907, 13.203], [8.241, 3.51, 23.302], [4.927, 7.651, 19.248], [6.443, 6.506, 20.118], [1.294, 2.454, 16.161], [9.989, 0.923, 22.201], [4.738, 4.761, 21.717], [4.332, 7.769, 15.2], [8.54, 0.602, 14.254], [4.999, 1.905, 17.925], [2.7, 1.574, 13.029], [7.366, 5.23, 12.978], [9.717, 8.7, 19.078], [10.334, 1.051, 16.379], [5.534, 6.263, 16.084], [0.49, 4.049, 15.326], [1.512, 1.402, 14.379], [1.647, 1.25, 18.066], [2.706, 5.198, 18.034], [10.224, 1.07, 19.972], [0.849, 3.686, 17.947], [8.769, 7.048, 15.756], [6.332, 9.274, 13.884], [3.019, 0.006, 18.488], [7.391, 6.396, 14.922], [7.409, 9.929, 15.002], [7.825, 3.268, 13.643], [3.854, 7.011, 17.626], [0.28, 10.086, 14.825], [4.057, 0.666, 13.567]]}, "run_times": ["melt and quench of 2 cells with the learned potential PET-MAD, 64 runs (166 atoms): 2,081 to 5,269 s each on 4 vCPUs (AMD EPYC, Intel Xeon).", "r²SCAN relaxation, 128 runs (166 atoms): 111 to 739 s each on 16 vCPUs (AMD EPYC, Intel Xeon).", "HSE06 single point, 4 runs (166 atoms): 415 to 2,049 s each on 16 vCPUs (AMD EPYC, Intel Xeon)."]}